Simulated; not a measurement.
{"formula": "Tl2AuAsS4", "space_group": "P2_1/m", "property": "relaxed structure and formation energy", "method": {"name": "r²SCAN+rVV10", "program": "our DFT code"}, "notes": ["A learned potential took the relaxation's first steps, and DFT finished it. No distortion of lower symmetry was looked for, except any that an order of spins or orbitals brings, so the crystal may be unstable against one.", "The values with spin–orbit coupling rest on a further run, with no atom moved. All the others leave it out. In our tests on six compounds, our DFT code and VASP differed by 0.01 eV per atom on average in the coupling's effect on the formation energy.", "The hull is built from a list of measured and predicted phases of these elements, in the same method. Most of those were relaxed by a learned potential and then loosely by DFT, which in a few left the potential's cell as it was.", "In our tests the cohesive energies of 22 transition metals missed by 0.4 eV per atom on average, and a compound carries its elements' errors in proportion.", "Without spin–orbit coupling, which lowers free atoms of Tl, Pb, Bi and Po, the cohesive energy is too high.", "A label such as Tl1 counts that element's sites, in the structure's order.", "The formation energy is relative to hcp Tl, fcc Au, grey As and orthorhombic S₈.", "Our list of phases has no other structure of this formula, so none was compared.", "Without spin–orbit coupling, a narrow gap in r²SCAN+rVV10 of a compound of Sb, Te, Hg or Tl can be too wide as well as too narrow."], "structure": {"cell": {"a": 6.471, "b": 6.795, "c": 9.219, "beta": 93.38}, "sites": [["Tl", "2e", 0.2038, 0.25, 0.4588], ["Tl", "2e", 0.5722, 0.25, 0.8508], ["Au", "2a", 0, 0, 0], ["As", "2e", 0.7048, 0.25, 0.2751], ["S", "2e", 0.4099, 0.25, 0.1531], ["S", "2e", 0.6882, 0.25, 0.5064], ["S", "4f", 0.1186, 0.0193, 0.7702]], "relaxed_in": "r²SCAN+rVV10", "before_relaxation": {"source": "a guess, made by putting other elements into another crystal's structure, and relaxing or resizing it with learned potentials", "space_group": "P2_1/m", "cell": {"a": 6.599, "b": 6.879, "c": 9.473, "beta": 92.19}, "sites": [["Tl", "2e", 0.2136, 0.25, 0.4562], ["Tl", "2e", 0.5802, 0.25, 0.8547], ["Au", "2a", 0, 0, 0], ["As", "2e", 0.7128, 0.25, 0.2696], ["S", "2e", 0.4242, 0.25, 0.1534], ["S", "2e", 0.6929, 0.25, 0.4943], ["S", "4f", 0.1162, 0.0172, 0.7754]]}}, "values": {"formation_energy_eV_per_atom": -0.29, "energy_above_hull_meV_per_atom": 3, "cohesive_energy_eV_per_atom": 3.28, "band_gap_eV": 1.04, "gap_is_direct": false, "least_direct_gap_eV": 1.15, "density_g_per_cm3": 6.64, "volume_Å3_per_atom": 25.29, "magnetic_order": "none", "formation_energy_with_spin_orbit_eV_per_atom": -0.247, "band_gap_with_spin_orbit_eV": 0.94, "least_direct_gap_with_spin_orbit_eV": 1.03, "dimensions_of_bonding": 3, "is_polar": false, "nearest_neighbours_Å": {"As–S": 2.14, "Au–S": 2.3, "Tl–S": 3.04}, "neighbours": {"Tl1": "9 S at 3.14 to 3.48 Å", "Tl2": "6 S at 3.04 to 3.40 Å and 2 Au at 3.46 Å [2 more S at 3.98 Å]", "Au": "2 S at 2.30 Å (180° apart), 2 Au at 3.40 Å and 2 Tl at 3.46 Å", "As": "4 S (1 at 2.14, 1 at 2.16 and 2 at 2.21 Å) [AsS₄ tetrahedron, angles 104 to 115°]", "S1": "1 As at 2.16 Å and 4 Tl (1 at 3.04, 1 at 3.19 and 2 at 3.40 Å)", "S2": "1 As at 2.14 Å and 5 Tl at 3.14 to 3.48 Å", "S3": "1 As at 2.21 Å, 1 Au at 2.30 Å (As–S–Au 109°) and 3 Tl (1 at 3.34, 1 at 3.37 and 1 at 3.41 Å)"}, "shortest_distances_of_other_pairs_Å": {"Tl–As": 3.56}, "lowest_mixture_of_other_formulas": [{"formula": "TlAsS2", "space_group": "P2_1/c", "share_of_atoms": 0.375, "formation_energy_eV_per_atom": -0.327, "structure_is_from": "the Materials Project"}, {"formula": "Tl2Au4S3", "space_group": "Pmmn", "share_of_atoms": 0.281, "formation_energy_eV_per_atom": -0.273, "structure_is_from": "the Materials Project"}, {"formula": "Tl3AsS4", "space_group": "Pnma", "share_of_atoms": 0.25, "formation_energy_eV_per_atom": -0.375, "structure_is_from": "the Materials Project"}, {"formula": "S", "share_of_atoms": 0.094}], "energy_above_that_mixture_meV_per_atom": 3}, "notes_on_the_results": {"notes": ["Through its 9 S, Tl1 shares faces with 3 Tl and 1 As, edges with 4 Tl and 3 As, and corners with 8 Tl. Through its 6 S, Tl2 shares a face with 1 Tl, edges with 4 Tl and 2 As, and corners with 6 Tl (Tl–S–Tl 114 to 176°) and 2 As. Through its 4 S, As shares a face with 1 Tl, edges with 5 Tl, and corners with 2 Tl. That count leaves out Au.", "No moments survive from a start with parallel spins.", "The band gap is indirect, from the zone-boundary point k = (0.5, 0, 0) to Γ. The least direct gap lies at Γ. Here k is in the reciprocal axes of the conventional cell."], "on_the_method": {"known_error": "On compounds with a large volume per atom in our tests, it missed measured formation enthalpies by 0.06 eV per atom and volumes by 1.7% on average. Its competing phases and elements may have used any of our builds. Put on one zero, their energies agreed within 0.13 meV per atom in nine of ten, but about one magnetic run in fifty ended in another state."}}, "run_times": {"relaxation_and_ground_state": ["The learned potential PET-MAD, first guess at the structure, which DFT may not use (16 atoms): 12 s on 4 vCPUs (AMD EPYC).", "Our DFT code, r²SCAN+rVV10 single point, 2 runs (16 atoms): 18 s (18 k-points) and 33 s (24 k-points, spin-polarised) on 4 vCPUs (Intel Xeon).", "Our DFT code, r²SCAN+rVV10 relaxation, 2 runs (16 atoms): 6 s (96 k-points, 2 steps) and 7 s (24 k-points, 9 steps) on 16 vCPUs (AMD EPYC).", "Our DFT code, r²SCAN+rVV10 single point with band energies, 2 runs (16 atoms, 24 k-points): 6 s (bands at 80 k-points) and 10 s (bands at 21 k-points) on 16 vCPUs.", "Our DFT code, r²SCAN+rVV10+SOC single point with band energies (16 atoms, 18 k-points, bands at 13 k-points): 27 s on 16 vCPUs (Intel Xeon).", "Together these used 19 vCPU-minutes."]}}